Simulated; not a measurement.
{"formula": "AuSe", "space_group": "C2/m", "property": "Seebeck coefficient against doping and temperature", "of": {"carriers": "electrons"}, "method": {"name": "Boltzmann equation at a constant relaxation time, on r²SCAN's bands with spin–orbit coupling and without rVV10", "program": "The DFT code and BoltzTraP2 26.3.1", "known_error": "In our tests on six undoped semimetals at 300 K, it had the wrong sign in four, and missed the measured coefficients by 9 to 177 μV/K. In later tests with the DFT code on ScAs and WSi₂, whose bands overlap by over 1 eV, it had the right signs, and missed their small coefficients by up to 7 μV/K. Our only test on a doped crystal whose bands overlap by over 0.1 eV in r²SCAN was Cu₃SbSe₄, which is really a semiconductor, and there it missed measured coefficients by up to 340 μV/K. Our checks add no k-points between the lines that a note describes, so a value can occasionally be off by several times what they show, above all where many bands cross near an edge, as in a supercell."}, "notes": ["Each mass is that of one parabolic band with as many electrons and the same conductivity or Seebeck coefficient. Those are of the electrons alone, and count the undoped crystal's own among them.", "While one sign of carrier conducts, the coefficient depends on how the relaxation time changes with energy, and not on its length. The second set of values has scattering in proportion to the density of states, which in doped crystals missed measurements by more, nearly always falling short, and sometimes had the wrong sign. Among undoped semimetals it had the measured sign in CoSi, NbP, NbAs, TaAs and ScAs, but on r²SCAN's bands not in Fe₂VAl.", "Doping only moves the Fermi level in the static crystal's bands, which is crude at 10²¹ per cm³. Phonon drag and polarons are left out, and whether the crystal can be so doped or so heated isn't calculated."], "caution": "Some of these results are doubtful; see the notes after them.", "structure": {"cell": {"a": 12.225, "b": 3.725, "c": 8.444, "beta": 102.21}, "sites": [["Au", "4i", 0.037, 0, 0.2963], ["Au", "4i", 0.3501, 0, 0.9879], ["Se", "4i", 0.3253, 0, 0.6936], ["Se", "4i", 0.3988, 0, 0.2824]], "relaxed_in": "r²SCAN+rVV10", "starting_structure": "a measured one from the Crystallography Open Database"}, "values": {"net_doping_per_cm3": [1e+18, 1e+19, 1e+20, 1e+21], "seebeck_coefficient_microvolt_per_K": {"300 K": [-4, -4, -5, -17], "600 K": [-12, -12, -14, -31], "900 K": [-20, -20, -23, -41]}, "seebeck_coefficient_with_scattering_by_density_of_states_microvolt_per_K": {"300 K": [-18, -18, -17, -10], "600 K": [-22, -22, -20, -13], "900 K": [-26, -26, -24, -19]}, "seebeck_coefficient_by_axis_microvolt_per_K": {"best conducting": {"300 K": [-3, -3, -4, -19], "600 K": [-11, -11, -12, -34], "900 K": [-19, -19, -21, -45]}, "second": {"300 K": [-6, -6, -7, -15], "600 K": [-14, -14, -16, -27], "900 K": [-21, -22, -25, -37]}, "third": {"300 K": [7, 6, 2, -28], "600 K": [null, null, null, -46], "900 K": [null, null, null, -58]}}, "conductivity_over_relaxation_time_1e18_per_ohm_m_s": {"300 K": [62, 62, 63, 87], "600 K": [64, 64, 65, 88], "900 K": [66, 66, 67, 90]}, "conductivity_over_relaxation_time_by_axis_1e18_per_ohm_m_s": {"best conducting": {"300 K": [96, 96, 97, 130], "600 K": [97, 97, 99, 130], "900 K": [100, 100, 100, 140]}, "second": {"300 K": [90, 91, 92, 130], "600 K": [93, 93, 95, 130], "900 K": [98, 98, 100, 130]}, "third": {"300 K": [0.63, 0.63, 0.62, 1.2], "600 K": [0.69, 0.69, 0.69, 1.1], "900 K": [0.8, 0.8, 0.8, 1.2]}}, "undoped_seebeck_coefficient_microvolt_per_K": {"300 K": -4, "600 K": -12, "900 K": -20}, "undoped_seebeck_coefficient_with_scattering_by_density_of_states_microvolt_per_K": {"300 K": -18, "600 K": -22, "900 K": -26}, "undoped_seebeck_coefficient_by_axis_microvolt_per_K": {"best conducting": {"300 K": -3, "600 K": -11, "900 K": -19}, "second": {"300 K": -6, "600 K": -14, "900 K": -21}, "third": {"300 K": 7, "600 K": null, "900 K": null}}, "undoped_conductivity_over_relaxation_time_1e18_per_ohm_m_s": {"300 K": 62, "600 K": 64, "900 K": 66}, "undoped_conductivity_over_relaxation_time_by_axis_1e18_per_ohm_m_s": {"best conducting": {"300 K": 96, "600 K": 97, "900 K": 100}, "second": {"300 K": 90, "600 K": 93, "900 K": 97}, "third": {"300 K": 0.63, "600 K": 0.69, "900 K": 0.8}}, "undoped_carriers_of_each_sign_per_cm3": {"300 K": 4e+20, "600 K": 4.3e+20, "900 K": 4.7e+20}, "fermi_level_above_the_conduction_band_bottom_eV": {"300 K": [0.25, 0.25, 0.28, 0.48], "600 K": [0.26, 0.26, 0.28, 0.48], "900 K": [0.26, 0.26, 0.28, 0.47]}, "conductivity_mass_in_electron_masses": {"300 K": [0.32, 0.32, 0.32, 0.38], "600 K": [0.33, 0.33, 0.33, 0.39], "900 K": [0.34, 0.34, 0.35, 0.4]}, "seebeck_mass_in_electron_masses": {"300 K": [0.56, 0.56, 0.55, 0.9], "600 K": [0.61, 0.61, 0.61, 0.81], "900 K": [0.66, 0.66, 0.67, 0.78]}, "highest_power_factor_over_relaxation_time_1e10_W_per_m_K2_s": {"300 K": 2.6, "600 K": 8.2, "900 K": 15}, "doping_at_that_power_factor_per_cm3": {"300 K": 1e+21, "600 K": 1e+21, "900 K": 1e+21}, "seebeck_coefficient_at_that_power_factor_microvolt_per_K": {"300 K": -17, "600 K": -31, "900 K": -41}, "overlap_of_these_bands_eV": 0.61}, "ground_state": {"method": "r²SCAN+rVV10", "program": "dft", "energy_above_hull_meV_per_atom": 0, "magnetic_order": "none"}, "notes_on_the_results": {"notes": ["The undoped crystal's own electrons and holes change the coefficient by 10 μV/K or more up to 10²⁰ per cm³ at 300 K, up to 10²¹ at 600 K and up to 10²¹ at 900 K, and the second set's often at heavier doping and lower temperature too. Those values hang on the overlap, and on giving electrons and holes the same relaxation time. r²SCAN can close a real gap. HSE06 gives these bands no gap.", "The bands have an overlap of 0.61 eV, against an overlap of 0.62 eV without spin–orbit coupling. A narrow gap or an overlap can change much with the method, and these results with it.", "Within 0.3 eV of their bottom, the conduction bands have minima at a point near k = (1, 0.3, 0) (2 valleys). Here k is in the reciprocal axes of the conventional cell. Valleys with a barrier of under 15 meV between them count as one. Where two bands cross, the interpolation can make the crossing look like a valley.", "The sums count the calculated bands' states within 1.2 eV of the band edges, with BoltzTraP2's limit on the Fermi function's argument (fd._FD_XMAX) set to 60. For the second set, our script finds the mean squared velocity at each energy in bins of 0.005 meV, on up to eight randomly shifted k-meshes.", "BoltzTraP2 interpolated the bands from 5,195 k-points that symmetry leaves distinct, and misses further points near the edges by about 1 meV. The crystal's lattice planes lie up to 8.3 Å apart, so each k-point near a band edge was put on a line of 16 across the zone, at right angles to those planes. As a check, the sums were repeated with lines of half as many, and with a Fourier series that is smoother from one line to the next, and on a coarser mesh of the interpolated bands, each time with other random shifts. That changes the given tables of Seebeck coefficients and conductivities by 5% or less, with a coefficient's size taken as at least 86 μV/K and at most 500. Any that it changes by over 5%, or doesn't give, is null, as is an axis's coefficient wherever its conductivity is. So is any mass or power factor that rests on one, or itself changes by over 10%, or whose best doping isn't settled.", "If the real crystal has a gap, even HSE06 may leave it too narrow or closed, since the structure was relaxed without one, which can move the bonds that set it.", "The undoped values hang on the overlap, and the coefficient above all on the assumption that electrons and holes have the same relaxation time.", "The values without an axis are for grains of all orientations side by side. In so low a symmetry the axes are the conductivity's principal ones, which are found anew at each doping and temperature. It can conduct under 5% as well along the third as it does at best, so the coefficient there is of little use, and a few carriers of the other sign can set it.", "The highest power factor is sought among the dopings of 10¹⁷ to 10²¹ per cm³ that give the coefficient the carriers' own sign, and leave the Fermi level within 0.5 eV of the overlap. At 300, 600 and 900 K it is still rising at one of those limits. At 300, 600 and 900 K its coefficient is under 100 μV/K in size, so the carriers' own conduction of heat would leave a poor thermoelectric."]}, "run_times": {"this_property": ["r²SCAN single point (8 atoms, 60 k-points): 8 s on 4 vCPUs (AMD EPYC).", "r²SCAN single point (8 atoms, 480 k-points): 13 s on 16 vCPUs (AMD EPYC).", "r²SCAN single point with band energies (8 atoms, 240 k-points, bands at 314 k-points): 16 s on 16 vCPUs (AMD EPYC).", "r²SCAN single point with band energies, 2 runs (8 atoms, 240 k-points): 19 s (bands at 30 k-points) and 21 s (bands at 15 k-points) on 4 vCPUs (AMD EPYC).", "r²SCAN+SOC single point with band energies, 5 runs (8 atoms, 375 k-points): from 32 s (bands at 60 k-points) to 73 s (bands at 268 k-points) on 16 vCPUs (AMD EPYC), summing to 3.9 min.", "r²SCAN+SOC single point with band energies, 19 runs (8 atoms, 375 k-points): from 48 s to 4.6 min (both of those: bands at 240 k-points) on 16 vCPUs (Intel Xeon), summing to 41 min.", "BoltzTraP2, band interpolation and Boltzmann transport, 4 runs (8 atoms, 8 bands): from 1.9 min (2,603 irreducible k-points) to 9.2 min (5,195 irreducible k-points) on 16 vCPUs, summing to 25 min.", "BoltzTraP2, band interpolation and search for valleys (8 atoms, 8 bands, 644 irreducible k-points): 26 s on 4 vCPUs (AMD EPYC).", "Together these used 19 vCPU-hours."]}}